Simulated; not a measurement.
{"formula": "TlCuIrBr6", "space_group": "C2", "property": "magnetic ordering temperature, exchange couplings and magnons", "method": {"name": "r²SCAN+rVV10 fit to collinear orders' energies, with a classical Monte Carlo", "program": "The DFT code and UppASD 6.0.2", "known_error": "Our tests had too few crystals with such spins to give its error."}, "notes": ["These values belong to the calculated collinear order, which may well not be the real one, and another order would have others.", "The couplings are from the energies of collinear orders, with the relaxed crystal held. 11 runs were made, in cells of up to 36 atoms. The k-meshes have 24 to 36 points.", "The Curie–Weiss temperature is much rougher than an ordering temperature, and can have the wrong sign where couplings compete.", "With the same couplings, quantum spins S would have mean-field and Curie–Weiss temperatures (S + 1)/S times as large as these classical ones.", "The values leave out spin–orbit coupling.", "The remaining notes are on the crystal's structure and ground state.", "r²SCAN binds monovalent Cu in halides too weakly against divalent Cu and the metal, by 0.3 to 0.5 eV for each Cu atom in our tests against measurement. So it makes the real CuCl, CuBr and CuI unstable, and halides with less Cu too stable.", "Without a U, the gap in r²SCAN+rVV10 of a compound with moments on an open d shell can be several times too narrow.", "With spin–orbit coupling a gap in r²SCAN+rVV10 is usually too narrow, so it needn't be nearer the real one than the gap without.", "r²SCAN+rVV10 can choose the wrong magnetic order, or give one to a crystal that really has none."], "caution": "Some of these results are doubtful; see the notes after them.", "structure": {"cell": {"a": 6.718, "b": 11.066, "c": 7.152, "beta": 92.13}, "sites": [["Tl", "2a", 0, 0, 0], ["Cu", "2b", 0, 0.6764, 0.5], ["Ir", "2b", 0, 0.3422, 0.5], ["Br", "4c", 0.1327, 0.5107, 0.7017], ["Br", "4c", 0.1637, 0.1936, 0.7161], ["Br", "4c", 0.1929, 0.8316, 0.6811]], "relaxed_in": "r²SCAN+rVV10", "starting_structure": "a calculated one from the Alexandria database"}, "values": {"curie_temperature_K": null}, "ground_state": {"method": "r²SCAN+rVV10", "program": "dft", "energy_above_hull_meV_per_atom": 59, "magnetic_order": "ferromagnetic", "kind_of_order_is_decided_in_this_method": false}, "notes_on_the_results": {"notes": ["The fit is too poor for any of the figures below to be given as a value. Such a misfit comes from couplings of more than two spins, from orbitals that are filled differently in different orders, or from longer couplings than could be fitted.", "They are fitted to E = −Σ J e·e over pairs of unit vectors, so a positive J favours parallel spins. There are 3 couplings, out to 7.2 Å, which take in those of longer bonds. Of the couplings, 2 are too small to tell from none, and taken as none. The fit misses the energies by 0.95 meV per spin, where those energies span 2.6 meV per spin. The spins are Cu 1.0 μB, by the orders' net moments.", "The chief couplings in meV, each with the first atom's number of such neighbours: Cu–Cu −0.24 (4 at 6.47 Å).", "All of one atom's couplings add up to: Cu −0.98 meV.", "Cooled in UppASD, the model ends in a spiral or canted state, 0.98 meV per spin below this order. In that state the Cu–Cu pairs at 6.47 Å that are parallel in this order have a mean cosine of −1.00. The gain is under twice what the fit misses its own energies by, so it doesn't show which state is really lower.", "In a classical Monte Carlo (UppASD) the cooled state orders at 1.6 K, against 3.8 K in mean field. That state isn't the collinear order that was calculated. In one direction its order has next to no stiffness, since its layers or chains are hardly coupled or since couplings cancel, and a lone layer or chain of such spins never quite orders. So the Monte Carlo's figure is only an estimate: the temperature at which the order spreads across the finite sample that was simulated, or across one of its layers. Whether and where the real crystal orders would depend on its anisotropy and on quantum fluctuations, which are left out. The Curie–Weiss temperature is −3.8 K for these classical spins.", "The remaining notes are on the crystal's structure and ground state.", "The crystal's relaxation began in space group P312 with 9 atoms in the primitive cell, and didn't keep that symmetry.", "The magnetic order is undecided, since the lowest states are too close to rank with confidence."]}, "run_times": {"this_property": ["r²SCAN+rVV10 single point, 11 runs (spin-polarised): from 19 s (18 atoms, 36 k-points) to 84 s (36 atoms, 24 k-points) on 16 vCPUs (Intel Xeon), summing to 9.1 min.", "UppASD, classical Heisenberg Monte Carlo temperature scan with the model's ground state (2 spins and 4 couplings per cell, supercells of some thousands of spins): 87 s on 16 vCPUs (AMD EPYC).", "Together these used 2.8 vCPU-hours."]}}